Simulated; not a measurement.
{"formula": "Rb3Pb2Br2Cl5", "space_group": "I4/mmm", "property": "electric field gradients and quadrupole couplings", "method": {"name": "r²SCAN+rVV10", "program": "dft", "known_error": "In our tests on 74 crystals, 83 quadrupole couplings of various elements lay typically 10% from the measured ones, and within 25% four times in five, though small ones can be far off."}, "notes": ["The gradients are for atoms at rest. Vzz is the tensor's principal value of largest size. A coupling is the size of eQVzz/h, for the isotope's tabulated quadrupole moment Q (Stone, IAEA, INDC(NDS)-0833, 2021). A site's number counts its element's sites in the structure's order.", "Spin–orbit coupling is left out, which can move the gradients at and beside Pb. In our tests it moved some heavy elements' by next to nothing, and Bi's in Bi₂Se₃ by over half.", "We haven't compared a gradient at Pb with measurement, so the known error doesn't cover it.", "The remaining notes are on the crystal's structure and ground state.", "Without spin–orbit coupling, the gap in r²SCAN+rVV10 of a halide of Tl or Pb is typically about 10% too narrow.", "With spin–orbit coupling a gap in r²SCAN+rVV10 is usually too narrow, so it needn't be nearer the real one than the gap without."], "structure": {"cell": {"a": 5.586, "c": 28.112}, "sites": [["Rb", "2a", 0, 0, 0], ["Rb", "4e", 0, 0, 0.1757], ["Pb", "4e", 0, 0, 0.3991], ["Br", "4e", 0, 0, 0.2946], ["Cl", "2b", 0, 0, 0.5], ["Cl", "8g", 0, 0.5, 0.0946]], "relaxed_in": "r²SCAN+rVV10", "starting_structure": "a calculated one from the Alexandria database"}, "values": {"sites": {"Rb1": {"Vzz_1e21_V_per_m2": 0.75, "asymmetry": 0.0, "isotope": "87Rb", "quadrupole_coupling_size_MHz": 2.42, "highest_NQR_line_MHz": 1.21}, "Rb2": {"Vzz_1e21_V_per_m2": -2.13, "asymmetry": 0.0, "isotope": "87Rb", "quadrupole_coupling_size_MHz": 6.88, "highest_NQR_line_MHz": 3.44}, "Pb": {"Vzz_1e21_V_per_m2": -6.84, "asymmetry": 0.0}, "Br": {"Vzz_1e21_V_per_m2": 9.65, "asymmetry": 0.0, "isotope": "79Br", "quadrupole_coupling_size_MHz": 72.1, "highest_NQR_line_MHz": 36.0}, "Cl1": {"Vzz_1e21_V_per_m2": 7.46, "asymmetry": 0.0, "Vzz_axis": "along c (towards a neighbouring Pb)", "isotope": "35Cl", "quadrupole_coupling_size_MHz": 14.7, "highest_NQR_line_MHz": 7.36}, "Cl2": {"Vzz_1e21_V_per_m2": 7.02, "asymmetry": 0.22, "Vzz_axis": "at right angles to c (towards a neighbouring Pb)", "isotope": "35Cl", "quadrupole_coupling_size_MHz": 13.9, "highest_NQR_line_MHz": 6.99}}}, "ground_state": {"method": "r²SCAN+rVV10", "program": "dft", "energy_above_hull_meV_per_atom": 65, "magnetic_order": "none"}, "notes_on_the_results": {"notes": ["By Löwdin's projections, Cl1's p orbital along the axis of Vzz holds 1.72 electrons, and the two across it 1.94 each on average; Cl2's p orbital along the axis of Vzz holds 1.71 electrons, and the two across it 1.93 each on average. These counts move charge from anions to cations, so they compare only between sites with like neighbours, and to about 0.03 electron. In our tests such counts followed large changes of a gradient, but not always those of about 10%."]}, "run_times": {"this_property": ["r²SCAN+rVV10 single point with electric field gradients (12 atoms, 100 k-points): 52 s on 4 vCPUs (Intel Xeon).", "r²SCAN+rVV10 single point (12 atoms, 100 k-points): 57 s on 4 vCPUs (Intel Xeon).", "Together these used 7.3 vCPU-minutes."]}}